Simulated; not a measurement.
{"formula": "Hf4CoRu3", "space_group": "Pmmm", "property": "magnetic moments under pressure", "method": {"name": "r²SCAN, from cells of slightly less and more volume with the shape and atoms relaxed, at 0 K", "program": "dft", "known_error": "In our tests of r²SCAN on three strongly magnetic metals, the net moment's fall with pressure was within 12% of the measured one in two of them, but three times too small in YFe₂, and in 29 crystals whose d ln m/d ln V was 1 or more, another meta-GGA found no magnetic order in half, and typically differed by a factor of two in the rest."}, "notes": ["The values leave out spin–orbit coupling.", "The remaining notes are on the crystal's structure and ground state.", "r²SCAN puts the magnetic metals Cr, Fe and Co too low in energy beside many of their compounds, so one that has been made can seem unstable, most of all where that element is among its competing phases.", "r²SCAN can give a metal moments that are too large, or that the real one lacks, and can choose the wrong order."], "values": {"log_moment_slope_with_log_volume": 1.85, "hydrostatic_bulk_modulus_GPa": 193}, "structure": {"cell": {"a": 3.208, "b": 4.553, "c": 9.118}, "sites": [["Hf", "1a", 0, 0, 0], ["Hf", "1c", 0, 0, 0.5], ["Hf", "2r", 0, 0.5, 0.247], ["Co", "1f", 0.5, 0.5, 0], ["Ru", "1h", 0.5, 0.5, 0.5], ["Ru", "2s", 0.5, 0, 0.2494]], "relaxed_in": "r²SCAN", "starting_structure": "a calculated one from the Alexandria database"}, "ground_state": {"method": "r²SCAN", "program": "dft", "energy_above_hull_meV_per_atom": 22, "magnetic_order": "ferromagnetic"}, "notes_on_the_results": {"notes": ["With 2% less and more volume (steps of 0.02 in ln V), and the shape and atoms relaxed, in the same magnetic order, the pressure changes by +4.00 and −3.70 GPa, which is a bulk modulus of 193 GPa. Each 1% of volume changes a by 0.33%, b by 0.33% and c by 0.34%.", "The integral of the spin density's size, which is 0.29 μB per atom, changes by −3.60% when squeezed and by +3.79% when stretched, so d ln m/d ln V is 1.85. The net moment changes by −0.006 and −0.001 μB per formula unit."]}, "run_times": {"this_property": ["r²SCAN relaxation in a fixed cell, 6 runs (8 atoms, 640 k-points, spin-polarised): from 19 s (1 step) to 87 s (4 steps) on 16 vCPUs, summing to 5.1 min."]}}